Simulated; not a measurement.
{"formula": "Sc3RhS6", "space_group": "R-3", "property": "spin–orbit splittings at the band edges", "method": {"name": "r²SCAN with spin–orbit coupling", "program": "dft", "known_error": "In our tests on 11 semiconductors with no atom heavier than tellurium, r²SCAN's split-off energies were typically 5% under the measured ones (in Carrier and Wei, arXiv:cond-mat/0403409), while its gaps are usually too narrow, and its spin splittings have had only one test against measurement (Sakano et al., arXiv:1205.3005)."}, "notes": ["The bands, and so the gap, were made self-consistent with spin–orbit coupling, with no atom moved.", "The crystal has an inversion, which with time reversal keeps every level twofold, so no band's spins are split.", "Coordinates of k are in the reciprocal axes of the conventional cell."], "values": {"r²SCAN_gap_without_the_coupling_eV": 0.89, "r²SCAN_gap_with_the_coupling_eV": 0.88, "valence_top_at": "Γ", "conduction_bottom_at": "zone-boundary point k = (0, 0.5, 1)", "valence_spin_splitting_meV": 0, "valence_spin_splitting_coefficient_α_eV_Å": 0, "conduction_spin_splitting_meV": 0, "conduction_spin_splitting_coefficient_α_eV_Å": 0}, "structure": {"cell": {"a": 6.384, "c": 16.825}, "sites": [["Sc", "3a", 0, 0, 0], ["Sc", "6c", 0, 0, 0.3183], ["Rh", "3b", 0, 0, 0.5], ["S", "18f", 0.0146, 0.3164, 0.582]], "relaxed_in": "r²SCAN", "starting_structure": "a calculated one from the Alexandria database"}, "ground_state": {"method": "r²SCAN", "program": "dft", "energy_above_hull_meV_per_atom": 94, "magnetic_order": "none"}, "notes_on_the_results": {"notes": ["Without the coupling, neither edge is a threefold level that lies clear of the other bands, so no split-off energy is given.", "The remaining notes are on the crystal's structure and ground state.", "At its size, the gap in r²SCAN is typically 20 to 40% too narrow, by our tests, and can be under half the real one."]}, "run_times": {"this_property": ["r²SCAN+SOC single point with band energies (10 atoms, 98 k-points, with a search for the band edges over many further k-points): 15 s on 16 vCPUs (AMD EPYC)."]}}